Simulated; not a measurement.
{"formula": "ThSi", "space_group": "Pnma", "property": "relaxed structure and ground state", "method": {"name": "BLYP", "program": "dft", "in_general": "The crystal is relaxed with density functional theory in a plane-wave PAW code, using BLYP, a GGA functional, with spin. DFT starts from a learned potential's guess (PET-MAD or PET-OMat) where that lies near the starting structure, and from the starting structure too where the guess goes far. A few collinear magnetic orders are tried wherever a moment survives, and the relaxation keeps the starting symmetry unless such an order lowers it. All this is at 0 K, for perfectly ordered crystals, without zero-point energy, spin–orbit coupling, a Hubbard U or long-range dispersion forces."}, "notes": ["Thorium has no stable isotope, so this crystal is radioactive."], "values": {"volume_Å3_per_atom": 25.95, "density_g_per_cm3": 8.32, "formation_energy_eV_per_atom": -0.551, "band_gap_eV": 0.0, "magnetic_order": "none"}, "structure": {"cell": {"a": 7.982, "b": 4.343, "c": 5.99}, "sites": [["Th", "4c", 0.1822, 0.25, 0.1329], ["Si", "4c", 0.0433, 0.25, 0.6473]], "relaxed_in": "BLYP", "starting_structure": "a measured one from the Crystallography Open Database", "before_relaxation": {"space_group": "Pnma", "cell": {"a": 7.88, "b": 4.15, "c": 5.89}, "sites": [["Th", "4c", 0.18, 0.25, 0.13], ["Si", "4c", 0.03, 0.25, 0.61]]}}, "measured": ["Measured at an unlisted temperature: a = 7.880 Å, b = 4.150 Å and c = 5.890 Å (Jacobson et al., Journal of the American Chemical Society 78, 4850, 1956; COD 4124657). The relaxed volume is 7.8% larger. In the measured cell, the relaxed fractional coordinates put every atom within 0.25 Å of its measured place. One Si atom's nearest neighbours in the measured crystal include Si at 2.49 Å, and in the relaxed one those two lie 2.88 Å apart."], "notes_on_the_results": {"notes": ["Relaxed ThSi: space group Pnma, 8 atoms in the primitive cell, 25.95 Å³ per atom, 8.32 g/cm³", "Neighbours: Th has 7 Si at 3.09 to 3.33 Å and 6 Th (4 at 3.85 and 2 at 3.96 Å). Si has 2 Si at 2.88 Å and 7 Th at 3.09 to 3.33 Å.", "Formation energy: −0.551 eV per atom, from fcc Th (space group Fm-3m) and Si (space group Fd-3m).", "Magnetism: no moments. No lower state came from starting with parallel spins.", "Band gap (BLYP): none, so it is a metal. The density of states at the Fermi level, averaged over about 0.1 eV, is 0.52 per eV per atom."]}, "run_times": {"this_calculation": ["BLYP single point, 5 runs (8 atoms): from 7 s (48 k-points, spin-polarised) to 20 s (432 k-points) on 4 vCPUs, summing to 61 s.", "BLYP relaxation, 2 runs (8 atoms): 16 s (200 k-points, 5 steps) and 20 s (210 k-points, 7 steps) on 4 vCPUs (Intel Xeon).", "BLYP single point with band energies (8 atoms, 210 k-points, bands at 180 k-points): 17 s on 4 vCPUs (Intel Xeon).", "Together these used 7.6 vCPU-minutes."]}}